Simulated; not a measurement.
{"step": "HCOOH* → HCOO* + H*", "covered_by": "CO*, 4 in the cell, or 3.9 a nm²", "face": "Ir(111)", "about": "Part of a network of reactions for the thermal atomic layer deposition of Ir on itself. The slab was cut from the crystal at rev-vdW-DF2's lattice (a = 3.859 Å), and is 11.1 Å thick, with its lowest 67% of atoms held. In rev-vdW-DF2's tests of this slab with Cl, CO and an adatom, a finer k-mesh than the energies' moved an energy of adsorption by up to 0.02 eV (1.0%), a wider cell (where the site was the same) by 0.05 eV (2.3%), and more held layers by 0.06 eV (2.9%), where the percentages are of those energies' mean size.", "method": "Plane-wave PAW DFT in our DFT code. rev-vdW-DF2 made the structures and vibrations, from starts that learned potentials proposed, and r²SCAN+rVV10, optB88-vdW and RPBE are single points on those structures. optB88-vdW is close kin to rev-vdW-DF2, so their agreement shows little. RPBE has no dispersion, so it binds large fragments too weakly, to the slab and to each other. A star marks what is adsorbed. Energies are electronic, with no zero-point energy unless they say so. PET-MAD ran with D3 dispersion. The slab is Ir96, with its lowest 64 atoms held, in a cell of 1.03 nm² by 27.5 Å, with a dipole correction. Its k-mesh is 2×2 shifted for structures and 3×3 shifted for energies, which are extrapolated from a Gaussian smearing of 0.2 eV. Each energy had a search for lower electronic states. rev-vdW-DF2's also tested for a magnet, and the other methods have spin only where it found one. In a bond or a structure the slab's atoms are marked (s) and the layer's (l), and z is from the slab's highest atom under the layer alone. Atoms count as bonded within 1.22 times the sum of their covalent radii plus 0.1 Å, and hollows of different stacking aren't told apart. Wavenumbers are with the slab held still, so by the reduced mass the stretch of a bond to one of its atoms is too low, by up to about half where that atom is much the lighter. The layer is held still too, so the stretch of a heavy atom's bond to one of its light atoms can be several times too low. The layer's copies are spectators, and whatever the equation names is added to them. Every structure has that same count, which stay whole on the slab but are arranged anew, and its energy is taken against the layer alone, as its own search arranged it, which needn't be the lowest way. What is added can squeeze the spectators into the rest of a small cell, which can cost more than on a wide face at this coverage. Only a metal atom that is added, bare or in a complex, may bond to spectators, and not if one of its ligands is their like. Any other bond to one counts as another species, and so as another step. Whether such a layer would form, or last at a process's temperature, isn't tested here. Each reactant and product is at its lowest found, in a cell of its own with the whole layer.", "the_layer_alone_in_rev-vdW-DF2": {"copies_by_their_bonds": {"C to 1 Ir": 4}}, "search": "The learned potential PET-MAD began 18 scans and 40 guesses with the bonds half made, tried tops in 64 further arrangements of the spectators, and refined the lowest. DFT tried 3 of its lowest paths, and a lower one may exist. Moves between sites, of the spectators too, are taken to be faster than the step.", "known_errors": ["Against 15 barriers of small molecules on Ru, Rh, Ir and NiAl, derived from measurements (three are those of functionals that match molecular beams, one of them RPBE), the mean absolute error was 0.41 eV (46% of the mean size) in rev-vdW-DF2, 0.50 (55%) in r²SCAN+rVV10, 0.35 (39%) in optB88-vdW and 0.16 (18%) in RPBE. On average rev-vdW-DF2 put the 7 from the gas 0.56 eV (77%) too low, the 5 splittings on the surface 0.29 eV (31%) too low and the 3 recombinations 0.28 eV (22%) too high. In rev-vdW-DF2, 29 differences between them of over 0.2 eV (0.87 on average) were 58% off, and 86% had the right sign. So rev-vdW-DF2 missed our pass mark (0.2 eV and 25%, with differences under 50% off and 85% right in sign). RPBE met it. Trends between faces are barely tested. No measured case had a halogen, a precursor or a large ligand, or was on Mo or a silicide.", "That check is of clean faces. Among spectators only two values were checked, water's binding among O on Ru and CO's barrier to burning among O on Rh (with 0.44 of a layer, against the measured 0.5), and the mean absolute error was 0.18 eV (20% of the mean size) in rev-vdW-DF2, 0.33 (37%) in r²SCAN+rVV10, 0.18 (21%) in optB88-vdW and 0.27 (30%) in RPBE. These are too few for a pass.", "A lower arrangement may exist. A fragment that is no step's reactant has seldom had such a start.", "Of 161 random states and tops on covered faces, a search twice as long from another seed found one lower by over 0.1 eV for 29 (18%), by 1.12 eV at most, and only a higher one for 25. It found one for 1 of the 2 that had none.", "In 14 random cases with no spin in the narrower cells, VASP's r²SCAN+rVV10 gave the saddles' heights over their two ends within 0.008 eV of this program's on average (1.0% of their mean size), and 0.04 eV at worst."], "outcome": "The top is a saddle that was converged on DFT's forces, with a negative curvature along its mode. DFT relaxations from its two sides gave the structures before and after it. Those could stop at 0.05 eV/Å, so either may be a shelf and no true minimum.", "top_above_the_reactants_eV": {"covered": {"rev-vdW-DF2": 0.47, "r²SCAN+rVV10": 0.49, "optB88-vdW": 0.47, "RPBE": 0.52, "range": "0.05 eV, 10% of their mean size (0.02 eV without RPBE)"}, "clean": {"rev-vdW-DF2": 0.39, "r²SCAN+rVV10": 0.41, "optB88-vdW": 0.37, "RPBE": 0.43}}, "top_above_the_free_molecule_eV": {"covered": {"rev-vdW-DF2": -0.2, "r²SCAN+rVV10": -0.44, "optB88-vdW": -0.23, "RPBE": 0.74, "range": "1.18 eV, 293% of their mean size (0.24 eV without RPBE)", "signs": "differ, but only by RPBE's"}, "clean": {"rev-vdW-DF2": -0.35, "r²SCAN+rVV10": -0.55, "optB88-vdW": -0.38, "RPBE": 0.37}}, "top_above_the_products_eV": {"covered": {"rev-vdW-DF2": 0.9, "r²SCAN+rVV10": 1.08, "optB88-vdW": 0.9, "RPBE": 0.76, "range": "0.32 eV, 35% of their mean size (0.18 eV without RPBE)"}, "clean": {"rev-vdW-DF2": 1.01, "r²SCAN+rVV10": 1.2, "optB88-vdW": 1.0, "RPBE": 0.85}}, "reaction_energy_eV": {"covered": {"rev-vdW-DF2": -0.43, "r²SCAN+rVV10": -0.59, "optB88-vdW": -0.43, "RPBE": -0.24, "range": "0.35 eV, 83% of their mean size (0.16 eV without RPBE)", "signs": "agree"}, "clean": {"rev-vdW-DF2": -0.62, "r²SCAN+rVV10": -0.78, "optB88-vdW": -0.63, "RPBE": -0.43}}, "rise_of_the_top_from_the_clean_face_eV": {"rev-vdW-DF2": 0.15, "r²SCAN+rVV10": 0.11, "optB88-vdW": 0.15, "RPBE": 0.37, "range": "0.26 eV, 133% of their mean size (0.04 eV without RPBE)", "signs": "agree"}, "rates": {"about": "By transition-state theory, at kT/h over the highest in free energy of the top and the two sides, with no tunnelling, diffusion or count of equivalent paths. Where two fragments meet, a constant is per site, and is to be multiplied by both coverages. The adsorbate's atoms vibrate harmonically on a rigid slab, with imaginary modes and those under 50 cm⁻¹ raised to that, which understates the entropy of what is loosely bound. They leave out the layer's own vibrations and the entropy of its arrangements.", "°C": [200, 300, 400], "forward": {"rev-vdW-DF2_zero_point_change_to_the_top_eV": -0.18, "rev-vdW-DF2_prefactor_over_the_top_at_300_°C_per_s": "5.7e+12", "log10_rate_constant_per_s": {"rev-vdW-DF2": [9.6, 10.2, 10.6], "r²SCAN+rVV10": [9.3, 10.0, 10.5], "optB88-vdW": [9.6, 10.2, 10.6], "RPBE": [9.0, 9.7, 10.2], "range": [0.6, 0.5, 0.4], "range_without_RPBE": [0.3, 0.2, 0.1]}}, "backward": {"rev-vdW-DF2_zero_point_change_to_the_top_eV": -0.1, "rev-vdW-DF2_prefactor_over_the_top_at_300_°C_per_s": "2.2e+13", "log10_rate_constant_per_s": {"rev-vdW-DF2": [4.7, 6.3, 7.4], "r²SCAN+rVV10": [2.8, 4.7, 6.1], "optB88-vdW": [4.7, 6.3, 7.4], "RPBE": [6.2, 7.5, 8.4], "range": [3.4, 2.8, 2.3], "range_without_RPBE": [1.9, 1.6, 1.3]}}, "from_the_gas": {"about": "Of an ideal gas that is trapped at every collision, and then either leaves or takes this step, on 15 sites a nm². It assumes a free way to where the path begins, which may be a ready hole in the layer, so the real chance may be orders of magnitude lower.", "collisions_per_site_and_s_at_10_Pa": [12000.0, 11000.0, 10000.0], "log10_chance_per_collision_if_the_way_in_is_free": {"rev-vdW-DF2": [-0.8, -1.2, -1.5], "r²SCAN+rVV10": [0.0, -0.1, -0.2], "optB88-vdW": [-0.5, -1.0, -1.3], "RPBE": [-10.7, -9.5, -8.6], "range": [10.7, 9.4, 8.4], "range_without_RPBE": [0.8, 1.1, 1.3]}}}, "in_rev-vdW-DF2": {"apart": {"HCOOH*": "O to 1 Ir", "H*": "H to 1 Ir", "HCOO*": "O to 1 Ir (×2)"}, "along_the_path": {"before": {"eV_against_the_top_on_the_structures_mesh": -0.4, "parting_O4–H5_Å": 1.02, "bonded": "O to 1 Ir"}, "top": {"eV_against_the_top_on_the_structures_mesh": 0.0, "parting_O4–H5_Å": 1.49, "bonded": "O to 1 Ir; H to 1 Ir"}, "after": {"eV_against_the_top_on_the_structures_mesh": -1.0, "parting_O4–H5_Å": 2.78, "bonded": "O to 1 Ir (×2); H to 1 Ir"}}, "at_the_top": {"bonds_to_the_slab_Å": {"O1–Ir(s)": [2.1], "H5–Ir(s)": [1.71]}, "own_bonds_Å": {"O1–C2": 1.28, "C2–H3": 1.11, "C2–O4": 1.25}, "bader_charge_e": -0.29, "bader_charges_e": {"O1": -1.07, "C2": 1.57, "H3": 0.1, "O4": -1.08, "H5": 0.19}, "work_function_eV": {"the_layer_alone": 5.99, "with_it": 5.79}, "wavenumbers_cm-1": "437i 63 116 129 278 301 352 659 802 941 976 1275 1316 1568 2929", "to_the_nearest_spectators_Å": ["O1–C(l) 3.03", "O4–C(l) 3.81", "O4–C(l) 4.01"], "structure_Å": "O1 0.00 0.00 1.92; C2 -0.89 0.37 2.76; H3 -0.68 0.04 3.80; O4 -1.93 1.04 2.55; H5 -1.78 1.84 1.30; Ir(s) -0.09 0.23 -0.17; Ir(s) -1.48 2.63 -0.19; C(l) 1.36 2.71 1.81; C(l) -5.62 0.44 1.83; C(l) -4.04 -2.29 1.83"}}, "notes": ["In RPBE the reactant lies above the free molecule at this structure, so barriers and rates from that state mean little there."], "doubts": ["The barrier to getting through the layer from the gas has no estimate here, and may be what limits this step."], "run_times": ["a search for a fragment's layers with the learned potential PET-MAD (136 atoms): 3,047 s on 16 vCPUs (AMD EPYC).", "anneals by molecular dynamics, and relaxations with a learned potential, and not DFT (104 atoms): 102 s on one shared H100.", "relaxations with a learned potential, and not DFT (104 atoms): 1 s on one shared H100.", "rev-vdW-DF2 relaxation of a slab in our DFT code, 5 runs (104 atoms): 62 to 162 s each on 16 vCPUs (AMD EPYC, Intel Xeon).", "rev-vdW-DF2 single point on a slab in our DFT code, with a search for lower electronic states, 3 runs (104 to 109 atoms): 61 to 1,148 s each on 16 vCPUs (AMD EPYC, Intel Xeon).", "a search for a fragment's poses with the learned potential PET-MAD (101 atoms): 772 s on 16 vCPUs (AMD EPYC).", "a search for a step's saddles with the learned potential PET-MAD, 2 runs (101 to 109 atoms): 1,376 to 1,912 s each on 16 vCPUs (AMD EPYC).", "a search for a fragment's poses among spectators with the learned potential PET-MAD (109 atoms): 335 s on 16 vCPUs (AMD EPYC).", "rev-vdW-DF2 search for a saddle and its ends in our DFT code, with the learned potential PET-MAD choosing the steps (109 atoms): 1,677 s on 16 vCPUs (AMD EPYC).", "r²SCAN+rVV10 single point on a slab in our DFT code, with a search for lower electronic states, 2 runs (104 to 109 atoms): 226 to 359 s each on 16 vCPUs (AMD EPYC, Intel Xeon).", "optB88-vdW single point on a slab in our DFT code, with a search for lower electronic states, 2 runs (104 to 109 atoms): 69 to 83 s each on 16 vCPUs (AMD EPYC).", "RPBE single point on a slab in our DFT code, with a search for lower electronic states, 2 runs (104 to 109 atoms): 55 to 211 s each on 16 vCPUs (AMD EPYC, Intel Xeon).", "rev-vdW-DF2 force constants of an adsorbate by finite differences in our DFT code (109 atoms): 926 s on 16 vCPUs (AMD EPYC)."]}